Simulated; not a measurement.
{"formula": "Pd4SnAs", "space_group": "Pnma", "property": "relaxed structure and formation energy", "method": {"name": "r²SCAN", "program": "dft", "known_error": "On alloys and other crystals with few anions or none in our tests, it missed measured formation enthalpies by 0.05 eV per atom and volumes by 1.5% on average. Its competing phases and elements may have used any of our builds. Put on one zero, their energies agreed within 0.13 meV per atom in nine of ten, but about one magnetic run in fifty ended in another state."}, "notes": ["A learned potential took the relaxation's first steps, and DFT finished it. No distortion of lower symmetry was looked for, except any that an order of spins or orbitals brings, so the crystal may be unstable against one.", "The values with spin–orbit coupling rest on a further run, with no atom moved. All the others leave it out.", "The hull is built from a list of measured and predicted phases of these elements, in the same method. Most of those were relaxed by a learned potential and then loosely by DFT, which in a few left the potential's cell as it was.", "In our tests the cohesive energies of 22 transition metals missed by 0.4 eV per atom on average, and a compound carries its elements' errors in proportion.", "The states at the Fermi level are averaged over about 0.1 eV.", "A label such as Pd1 counts that element's sites, in the structure's order.", "Our list of phases has no other structure of this formula, so none was compared.", "r²SCAN puts grey tin, the reference for Sn, about 0.1 eV per atom too far below white tin, the metal (against the real difference in Mehl et al., arXiv:2010.07168). So a metal's formation energy can be about 0.1 eV too high for each Sn atom, as our fit to measured intermetallics also finds, with a wide scatter. That changes its energy above the hull only where elemental Sn is a competing phase."], "values": {"formation_energy_eV_per_atom": -0.457, "energy_above_hull_meV_per_atom": 19, "cohesive_energy_eV_per_atom": 4.21, "band_gap_eV": 0.0, "states_at_fermi_level_per_eV_per_atom": 0.29, "unenhanced_sommerfeld_coefficient_mJ_per_K2_per_mol_of_atoms": 0.67, "density_g_per_cm3": 10.55, "volume_Å3_per_atom": 16.25, "magnetic_order": "none", "formation_energy_with_spin_orbit_eV_per_atom": -0.452, "band_gap_with_spin_orbit_eV": 0.0, "states_at_fermi_level_with_spin_orbit_per_eV_per_atom": 0.28, "dimensions_of_bonding": 3, "is_polar": false, "nearest_neighbours_Å": {"Pd–As": 2.49, "Pd–Sn": 2.65}, "neighbours": {"Pd1": "4 Sn (2 at 2.73 and 2 at 2.74 Å), 8 Pd at 2.91 to 3.30 Å and 1 As at 3.06 Å", "Pd2": "3 As (1 at 2.49 and 2 at 2.59 Å), 1 Sn at 2.67 Å and 7 Pd at 2.88 to 3.07 Å", "Pd3": "3 As (1 at 2.53 and 2 at 2.77 Å), 2 Sn at 2.82 Å and 6 Pd (2 at 2.96, 2 at 2.99 and 2 at 3.00 Å)", "Pd4": "2 As at 2.51 Å, 2 Sn at 2.65 and 2.73 Å and 7 Pd at 2.91 to 3.07 Å", "Sn": "9 Pd at 2.65 to 2.82 Å", "As": "9 Pd at 2.49 to 3.06 Å"}, "shortest_distances_of_other_pairs_Å": {"Sn–Sn": 3.3}, "lowest_mixture_of_other_formulas": [{"formula": "Pd5SnAs", "space_group": "P4/mmm", "share_of_atoms": 0.7, "formation_energy_eV_per_atom": -0.48, "structure_is_by_analogy": true}, {"formula": "Pd2Sn", "space_group": "Pnma", "share_of_atoms": 0.2, "formation_energy_eV_per_atom": -0.528, "structure_is_from": "the Materials Project"}, {"formula": "PdAs2", "space_group": "Pa-3", "share_of_atoms": 0.1, "formation_energy_eV_per_atom": -0.345, "structure_is_from": "the Materials Project"}], "energy_above_that_mixture_meV_per_atom": 19}, "structure": {"cell": {"a": 6.995, "b": 3.301, "c": 16.888}, "sites": [["Pd", "4c", 0.0146, 0.25, 0.2099], ["Pd", "4c", 0.0434, 0.25, 0.9324], ["Pd", "4c", 0.1011, 0.25, 0.4405], ["Pd", "4c", 0.1646, 0.25, 0.6594], ["Sn", "4c", 0.2924, 0.25, 0.8122], ["As", "4c", 0.2403, 0.25, 0.055]], "relaxed_in": "r²SCAN", "before_relaxation": {"source": "a calculated one from the Alexandria database", "space_group": "Pnma", "cell": {"a": 7.092, "b": 3.303, "c": 17.061}, "sites": [["Pd", "4c", 0.0183, 0.25, 0.2097], ["Pd", "4c", 0.0431, 0.25, 0.9323], ["Pd", "4c", 0.1013, 0.25, 0.4414], ["Pd", "4c", 0.1614, 0.25, 0.6593], ["Sn", "4c", 0.2901, 0.25, 0.8121], ["As", "4c", 0.2412, 0.25, 0.0543]]}}, "notes_on_the_results": {"notes": ["Through its 1 As, Pd1 shares corners with 8 Pd (Pd–As–Pd 62 to 143°). Through their 3 As, Pd2 and Pd3 each share edges with 4 Pd, and corners with 16 Pd (Pd–As–Pd 62 to 143°). Through its 2 As, Pd4 shares edges with 2 Pd, and corners with 12 Pd (Pd–As–Pd 62 to 141°). That count leaves out Sn.", "The formation energy is relative to fcc Pd (ferromagnetic in r²SCAN, unlike the real metal; the moments lower that metal by about 10 meV per Pd atom), grey Sn and black As (not its usual form).", "The relaxed crystal is itself among the listed phases, one from Alexandria.", "No lower state came from starting with parallel spins."]}, "run_times": {"relaxation_and_ground_state": ["The learned potential PET-MAD, first guess at the structure, which DFT may not use (24 atoms): 19 s on 4 vCPUs (AMD EPYC).", "r²SCAN single point, 5 runs (24 atoms): from 25 s (96 k-points, light settings) to 91 s (220 k-points) on 4 vCPUs, summing to 5.2 min.", "r²SCAN relaxation (24 atoms, 108 k-points, 5 steps): 58 s on 4 vCPUs (AMD EPYC).", "r²SCAN single point with band energies (24 atoms, 120 k-points, bands at 142 k-points): 30 s on 16 vCPUs (AMD EPYC 9R45).", "r²SCAN single point with density of states (24 atoms, 72 k-points, 576-point k-mesh for the density of states): 27 s on 16 vCPUs (AMD EPYC).", "r²SCAN+SOC single point with density of states (24 atoms, 72 k-points, 576-point k-mesh for the density of states): 2.1 min on 16 vCPUs (Intel Xeon).", "Together these used 75 vCPU-minutes."]}}